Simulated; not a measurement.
{"formula": "SrCaAl", "space_group": "Pnma", "property": "magnetic ground state among collinear orders", "method": {"name": "r²SCAN", "program": "dft", "known_error": "On metals with no moment on V to Ni or in an f shell in our tests, it told rightly whether a magnet has a net moment or is an antiferromagnet in 4 of 7, gave moments to 7 of 18 that have no magnetic order, and made weak magnets' moments several times too large. Its competing phases and elements may have used any of our builds. Put on one zero, their energies agreed within 0.13 meV per atom in nine of ten, but about one magnetic run in fifty ended in another state."}, "notes": ["The moments are spins alone, and a site's is that within a sphere whose radius is about 0.4 of its atom's shortest bond."], "caution": "Some of these results are doubtful; see the notes after them.", "values": {"magnetic_order": "antiferromagnetic", "kind_of_order_is_decided_in_this_method": true, "net_moment_μB_per_formula_unit": 0.0, "site_moments_μB": {"Al": [0.16, -0.16]}, "list_of_orders": [{"order": "spins opposed in all of the Al–Al pairs at 4.81 Å, none at 5.24 Å and none at 5.27 Å", "energy_meV_per_magnetic_atom": -4.1}, {"order": "no moments", "energy_meV_per_magnetic_atom": 0}]}, "structure": {"cell": {"a": 8.024, "b": 5.243, "c": 9.971}, "sites": [["Sr", "4c", 0.0281, 0.25, 0.186], ["Ca", "4c", 0.154, 0.25, 0.5655], ["Al", "4c", 0.2553, 0.25, 0.8829]], "relaxed_in": "r²SCAN", "starting_structure": "a calculated one from the Alexandria database"}, "ground_state": {"method": "r²SCAN", "program": "dft", "energy_above_hull_meV_per_atom": 48}, "notes_on_the_results": {"notes": ["By their coarse meshes of k-points, the list's energies can be several meV off.", "Spins are parallel out to 5.24 Å, and opposed in all of the Al–Al pairs at 5.27 Å and in all at 5.40 Å. The spins form alternating (010) layers, 2.6 Å apart. DFT often gives a metal weak moments that the real one lacks, so this one's may not be real.", "This is the lowest state found from 17 collinear starts. The list's distances and energies, per Al, are from rougher runs with fewer k-points, on one structure close to the final one. The order that ends lowest has none at 4.81 Å, none at 5.24 Å and all at 5.27 Å opposed. With the two compared states relaxed and with the full k-points, this state lies 7.5 meV per Al below parallel spins. The order that is lowest in the list ends 3.7 meV per Al above this one."]}}